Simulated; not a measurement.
{"formula": "MnFe2Ir", "space_group": "I4/mmm", "property": "relaxed structure and formation energy", "method": {"name": "r²SCAN", "program": "dft", "known_error": "On magnetic metals in our tests, it missed measured formation enthalpies by 0.08 eV per atom and volumes by 2% on average. Its competing phases and elements may have used any of our builds. Put on one zero, their energies agreed within 0.13 meV per atom in nine of ten, but about one magnetic run in fifty ended in another state."}, "notes": ["A learned potential took the relaxation's first steps, and DFT finished it. No distortion of lower symmetry was looked for, except any that an order of spins or orbitals brings, so the crystal may be unstable against one.", "The values with spin–orbit coupling rest on a further run, with no atom moved and the spins started along c. All the others leave it out.", "The hull is built from a list of measured and predicted phases of these elements, in the same method. Most of those were relaxed by a learned potential and then loosely by DFT, which in a few left the potential's cell as it was.", "In our tests the cohesive energies of 22 transition metals missed by 0.4 eV per atom on average, and a compound carries its elements' errors in proportion.", "The states at the Fermi level are averaged over about 0.1 eV.", "The formation energy is relative to antiferromagnetic δ-Mn (lower in r²SCAN than its usual form), ferromagnetic bcc Fe and fcc Ir.", "Our list of phases has no other structure of this formula, so none was compared.", "r²SCAN puts the magnetic metals Cr, Fe and Co too low in energy beside many of their compounds, so one that has been made can seem unstable, most of all where that element is among its competing phases. In our tests, the formation energies of CoSb, Co₂P, Zr₂Co, HfCo₂, FeGe, FeSi and Cr₃Si lay about 0.1 to 0.2 eV per atom above measured ones, but those of Pt's alloys with Cr or Fe (CrPt₃, FePt, FePt₃ and Fe₃Pt) lay about as far below.", "r²SCAN can give a metal moments that are too large, or that the real one lacks, and can choose the wrong order."], "values": {"formation_energy_eV_per_atom": -0.16, "energy_above_hull_meV_per_atom": 83, "cohesive_energy_eV_per_atom": 5.08, "band_gap_eV": 0.0, "states_at_fermi_level_per_eV_per_atom": 0.51, "unenhanced_sommerfeld_coefficient_mJ_per_K2_per_mol_of_atoms": 1.21, "density_g_per_cm3": 11.52, "volume_Å3_per_atom": 12.93, "magnetic_order": "ferrimagnetic", "kind_of_order_is_decided_in_this_method": true, "net_moment_μB_per_formula_unit": 2.39, "formation_energy_with_spin_orbit_eV_per_atom": -0.159, "band_gap_with_spin_orbit_eV": 0.0, "states_at_fermi_level_with_spin_orbit_per_eV_per_atom": 0.5, "dimensions_of_bonding": 3, "is_polar": false, "nearest_neighbours_Å": {"Fe–Fe": 2.6, "Mn–Ir": 2.6}, "neighbours": {"Mn": "4 Ir at 2.60 Å and 8 Fe at 2.65 Å [cuboctahedron]", "Fe": "4 Fe at 2.60 Å, 4 Mn at 2.65 Å and 4 Ir at 2.65 Å [cuboctahedron]", "Ir": "4 Mn at 2.60 Å and 8 Fe at 2.65 Å [cuboctahedron]"}, "shortest_distances_of_other_pairs_Å": {"Mn–Mn": 3.67, "Ir–Ir": 3.67}, "lowest_mixture_of_other_formulas": [{"formula": "Fe7Ir", "space_group": "Im-3m", "share_of_atoms": 0.571, "formation_energy_eV_per_atom": -0.096, "structure_is_by_analogy": true}, {"formula": "Mn2Ir", "space_group": "Cmcm", "share_of_atoms": 0.214, "formation_energy_eV_per_atom": -0.408, "structure_is_from": "Alexandria"}, {"formula": "MnIr", "space_group": "P4/mmm", "share_of_atoms": 0.214, "formation_energy_eV_per_atom": -0.471, "structure_is_by_analogy": true}], "energy_above_that_mixture_meV_per_atom": 83}, "structure": {"cell": {"a": 3.672, "c": 7.669}, "sites": [["Mn", "2a", 0, 0, 0], ["Fe", "4d", 0, 0.5, 0.25], ["Ir", "2b", 0, 0, 0.5]], "relaxed_in": "r²SCAN", "before_relaxation": {"source": "a calculated one from the Alexandria database", "space_group": "I4/mmm", "cell": {"a": 3.667, "c": 7.493}, "sites": [["Mn", "2a", 0, 0, 0], ["Fe", "4d", 0, 0.5, 0.25], ["Ir", "2b", 0, 0, 0.5]]}}, "run_times": {"relaxation_and_ground_state": ["The learned potential PET-OMat, first guess at the structure, which DFT may not use (4 atoms): 8 s on 4 vCPUs (AMD EPYC).", "r²SCAN single point, 15 runs (spin-polarised): from 6 s (4 atoms, 200 k-points) to 38 s (8 atoms, 432 k-points, light settings) on 4 vCPUs (Intel Xeon), summing to 4.6 min.", "r²SCAN single point, 3 runs (8 atoms, spin-polarised, light settings): from 16 s to 17 s (both of those: 512 k-points) on 16 vCPUs (Intel Xeon), summing to 50 s.", "r²SCAN relaxation, 3 runs (4 atoms, 800 k-points, spin-polarised): from 15 s (2 steps) to 31 s (6 steps) on 4 vCPUs (Intel Xeon), summing to 67 s.", "r²SCAN relaxation, 4 runs (spin-polarised): from 14 s (4 atoms, 3,888 k-points, 4 steps) to 29 s (4 atoms, 3,888 k-points, 5 steps) on 16 vCPUs (Intel Xeon), summing to 86 s.", "r²SCAN single point with band energies (4 atoms, 3,888 k-points, bands at 336 k-points, spin-polarised): 12 s on 16 vCPUs (Intel Xeon).", "r²SCAN single point with density of states (4 atoms, 3,456 k-points, spin-polarised): 23 s on 16 vCPUs (Intel Xeon).", "r²SCAN+SOC single point with density of states (4 atoms, 3,456 k-points): 24 s on 16 vCPUs (Intel Xeon).", "Together these used 75 vCPU-minutes."]}}